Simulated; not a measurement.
{"subject": "A step of wet etching: the Ge–Ge bond of Ge(GeH₃)₂F–GeH₃, attacked in water by HF₂⁻, with 3 further water molecules", "context": "The cluster is a free molecule that stands for one site of germanium, with no lattice to hold it. The etchant is met in buffered and dilute HF. Clusters and etchants are crossed systematically, so this needn't be a workable etch, and one step's rate isn't a film's etch rate.", "cluster_smiles": "[F][Ge:1]([GeH3])([GeH3])[GeH3:2]", "etchant_smiles": "[F-:3].F", "numbered_atoms": "1 is the centre, 2 leaves it, and 3 or an atom like it attacks. Protons on N, O, S and halogens are free to move, so the names are of the starting forms.", "total_charge": -1, "method": {"search": "A learned potential (OrbMol-v2), with a correction for the solvent that we fitted to DFT, searched at random for the complexes, intermediates and saddles, with protons passing directly or by way of the other molecules. It kept only paths on which the named etchant breaks the named bond, though a water may bind the centre too, and which leave the cluster's other bonds whole. So an attack by another of the molecules, on another bond or on a capping group may be faster. Most of that search ran on a quicker network that we taught to copy the potential, which then refined the lowest. All structures are closed shells, so no path by way of radicals, or of the solid's own electrons and holes, was searched.", "structures_and_vibrations": "B3LYP-D4 in PySCF, in a C-PCM continuum of water with SMD's radii (but at least 2 Å for metals), then converged the lowest candidates, followed each saddle downhill to both its ends by relaxations in short steps, and gave the vibrations, by differences of its forces. Its basis is def2-SVP on H to F, and def2-TZVP on heavier atoms without the main groups' f functions, with diffuse functions on N, chalcogens and halogens. Every structure, vibration and energy here is from DFT or beyond. ", "energies": "Final energies are single points by PySCF, in the def2-TZVPD basis with density fitting, in SMD's continuum of water at 25 °C, with SMD18's radii for Br and I and at least 2 Å for each metal. Elements past Kr have def2's scalar-relativistic core potentials, and there is no other relativity, no spin–orbit coupling and no counterpoise correction. The second continuum is C-PCM, with 1.2 times the van der Waals radii (1.32 Å for H, and at least 2.4 Å for metals) and no surface tensions. The values in a vacuum are on the same structures. There most ions with two or more negative charges don't bind their last electrons, which only the basis holds in. CCSD(T) is a composite estimate of its basis limit in a vacuum, with ωB97M-V's solvation energy added: Hartree–Fock in quadruple zeta, MP2's correlation extrapolated from triple and quadruple zeta (both by PySCF), and Psi4's DLPNO-CCSD(T) less its local MP2 in triple zeta, with its normal cut-offs, but for a tight one on pairs and looser ones on triples. The bases are jun-cc-pV(n+d)Z for H, B to F and Al to Cl, cc-pwCVnZ for the d block, and aug-cc-pwCVnZ less its highest diffuse shell for the heavier p block, with core potentials from Cu on. The d block's outer cores and the heavier p block's d shells are correlated, and other cores are frozen. On 14 small reactions of ours, the local approximation was 0.014 eV (0.6% of their mean size) from canonical CCSD(T) on average, and at most 0.04 eV (3%), and bound every complex a little too weakly.", "charges_and_bond_orders": "Charges, Wiberg's bond orders (both in intrinsic atomic orbitals) and frontier levels are ωB97M-V's in SMD. Atoms are numbered by their lines in that point's own structure, and angles are in degrees.", "free_energies": "A free energy adds to each method's energy the zero-point and thermal terms of a rigid rotor and harmonic oscillator, with Grimme's free-rotor entropy for soft modes, at 1 mol/L. Each state is the lowest arrangement that was found for it, with no symmetry number or entropy of conformers, so values are for one bond. Changes of conformer and of hydrogen bonds, the moves of protons away from an intermediate's centre or within the reactants' and products' complexes, and a metal's uptake of water are all taken to be fast.", "barriers_and_rates": "The barrier is the largest rise in free energy along the path, from the separate reactants, their complex, or any intermediate that is reached before that rise's top. B3LYP-D4, with estimated thermal terms, judges which minima off the path are so reached. But where such a minimum seemed deep enough to raise the barrier, and its way in lay within about 30 kJ/mol of that top, ωB97M-V at 25 °C settles it for all methods. Every method's barrier is along the path that is lowest by ωB97M-V, which needn't be its own lowest. Rates are Eyring's, with no tunnelling or recrossing. The continuum is that of pure water at 25 °C at every temperature, which is a rough stand-in for a hot or concentrated bath, and its own entropy is counted in the energy. Bringing molecules together costs a gas's entropy here, so a barrier from the separate reactants probably grows too fast with temperature, by roughly 15 kJ/mol in 100 K, and these rates give no reliable activation energy."}, "known_errors": "These calculations missed their check against measurements, in every method. On 31 measured rates of molecules in water, ωB97M-V's barriers are 13 kJ/mol (17%) off on average, which is over a hundredfold in rate. It orders 49 of 53 clearly different pairs of molecules' rates rightly, but its differences are about as far off as the measured ones are large. Against 19 etch rates of Si, Ge and their compounds, each taken as one site's barrier, it's 27 kJ/mol (30%) off, and orders only 16 of 21 clear pairs rightly, so it doesn't predict selectivities. Its 22 activation energies are 30 kJ/mol (51%) too low on average. No molecule tested an oxidation, fluoride's attack on Si, or any bond of Si or Ge but Si–O, and nothing tested HfO₂, ZrO₂, a low-k film or any III–V compound but AlN. For bonds of Ge, ωB97M-V rightly makes SiGe slower than Si in TMAH, but with a barrier 40 kJ/mol (46%) too high. That of Ge in H₂O₂ is 57 (83%) too high, which wrongly makes it slower than Si there, though it really etches far faster. In our own tests, three new searches in place of the one, with an earlier and less thorough way of following them up, moved 102 barriers by 4 kJ/mol (6%) on average, 13 of them by over 10, and by at most 26. Converging and vibrating the structures again in a triple-zeta basis on every atom moved 21 smaller cases' barriers by 1.2 kJ/mol (1.4%) on average, and by at most 4. The forces leave out the grid's response. Adding it, on a finer grid, moved 34 structures' free energies by 0.3 kJ/mol on average (0.4% of a typical barrier), and by at most 3.", "separate_reactants": {"about": "The zero of every level is the cluster alone at 1 mol/L, and the etchant together with its waters at 1 mol/L, each in the continuum. The etchant's waters are arranged as in a further search, for forms with fewer hydrogen bonds, whose softer vibrations lower the free energy. ", "cluster": {"centre": "Ge2", "centre's_charge": 0.51, "centre's_neighbours": [{"atoms": "Ge2–Ge5", "group": "GeH₃, which leaves", "length_ang": 2.447, "bond_order": 0.96, "charge": 0.28}, {"atoms": "Ge2–F1", "group": "F", "length_ang": 1.838, "bond_order": 0.57, "charge": -0.61, "hydrogen_bonds_accepted": 0, "angle_from_the_leaving_atom": 104}, {"atoms": "Ge2–Ge3", "group": "GeH₃", "length_ang": 2.446, "bond_order": 0.96, "charge": 0.28, "angle_from_the_leaving_atom": 114}, {"atoms": "Ge2–Ge4", "group": "GeH₃", "length_ang": 2.446, "bond_order": 0.96, "charge": 0.28, "angle_from_the_leaving_atom": 115}], "highest_filled_eV": -9.252, "lowest_empty_eV": 0.927}, "etchant_with_its_waters": {"molecules": "HF₂⁻ + 3 H₂O", "highest_filled_eV": -11.33, "imaginary_modes_counted_as_real_per_cm": ["52i"]}}, "mechanism": "associative: the centre takes a new group, and the bond breaks afterwards", "lowest_path_found": [{"point": "the reactants' complex", "molecules": "Ge₄H₉F + HF₂⁻ + 3 H₂O", "free_energy_at_25_C_kJ_per_mol": {"ωB97M-V": 31.4, "PBE0-D3(BJ)": 36.6, "r²SCAN-D4": 29.7, "LC-ωPBE-D3(BJ)": 35.3, "ωB97M-V in C-PCM": 27.4}, "energy_without_thermal_terms_by_ωB97M-V_kJ_per_mol": -40.2, "centre": "Ge2", "centre's_charge": 0.46, "centre's_neighbours": [{"atoms": "Ge2–Ge5", "group": "GeH₃, which leaves", "length_ang": 2.445, "bond_order": 0.96, "charge": 0.28}, {"atoms": "Ge2–F1", "group": "F", "length_ang": 1.898, "bond_order": 0.48, "charge": -0.62, "hydrogen_bonds_accepted": 1, "angle_from_the_leaving_atom": 98}, {"atoms": "Ge2–Ge3", "group": "GeH₃", "length_ang": 2.442, "bond_order": 0.96, "charge": 0.28, "angle_from_the_leaving_atom": 123}, {"atoms": "Ge2–Ge4", "group": "GeH₃", "length_ang": 2.444, "bond_order": 0.96, "charge": 0.29, "angle_from_the_leaving_atom": 115}]}, {"point": "held point 1", "what": "No lower saddle was found for this part, in which Ge2–F6 forms. In its place this is the structure relaxed with Ge2–F6 held apart, from which DFT falls to the bonded side when it's let go.", "force_left_on_that_bond_eV_per_ang": 0.12, "free_energy_at_25_C_kJ_per_mol": {"ωB97M-V": 56.2, "PBE0-D3(BJ)": 53.8, "r²SCAN-D4": 48.2, "LC-ωPBE-D3(BJ)": 56.1, "ωB97M-V in C-PCM": 53.3}, "energy_without_thermal_terms_by_ωB97M-V_kJ_per_mol": -15.4, "centre": "Ge2", "centre's_charge": 0.5, "centre's_neighbours": [{"atoms": "Ge2–Ge5", "group": "GeH₃, which leaves", "length_ang": 2.449, "bond_order": 0.96, "charge": 0.28}, {"atoms": "Ge2–F1", "group": "F", "length_ang": 1.844, "bond_order": 0.56, "charge": -0.62, "hydrogen_bonds_accepted": 0, "angle_from_the_leaving_atom": 101}, {"atoms": "Ge2–Ge3", "group": "GeH₃", "length_ang": 2.448, "bond_order": 0.96, "charge": 0.28, "angle_from_the_leaving_atom": 116}, {"atoms": "Ge2–Ge4", "group": "GeH₃", "length_ang": 2.45, "bond_order": 0.96, "charge": 0.28, "angle_from_the_leaving_atom": 117}, {"atoms": "Ge2–F6", "group": "F", "length_ang": 3.366, "bond_order": 0, "charge": -0.71, "hydrogen_bonds_accepted": 2, "angle_from_the_leaving_atom": 82}]}, {"point": "intermediate 1", "what": "an adduct", "molecules": "Ge₄H₉F₂⁻ + HF + 3 H₂O", "free_energy_at_25_C_kJ_per_mol": {"ωB97M-V": 40.6, "PBE0-D3(BJ)": 43.1, "r²SCAN-D4": 35.4, "LC-ωPBE-D3(BJ)": 45.2, "ωB97M-V in C-PCM": 27.3}, "energy_without_thermal_terms_by_ωB97M-V_kJ_per_mol": -34.5, "centre": "Ge2", "centre's_charge": 0.52, "centre's_neighbours": [{"atoms": "Ge2–Ge5", "group": "GeH₃, which leaves", "length_ang": 2.441, "bond_order": 0.96, "charge": 0.27}, {"atoms": "Ge2–F1", "group": "F", "length_ang": 1.905, "bond_order": 0.46, "charge": -0.67, "hydrogen_bonds_accepted": 0, "angle_from_the_leaving_atom": 97}, {"atoms": "Ge2–Ge3", "group": "GeH₃", "length_ang": 2.437, "bond_order": 0.96, "charge": 0.28, "angle_from_the_leaving_atom": 119}, {"atoms": "Ge2–Ge4", "group": "GeH₃", "length_ang": 2.437, "bond_order": 0.96, "charge": 0.28, "angle_from_the_leaving_atom": 118}, {"atoms": "Ge2–F6", "group": "F", "length_ang": 2.322, "bond_order": 0.18, "charge": -0.66, "hydrogen_bonds_accepted": 2, "angle_from_the_leaving_atom": 84}]}, {"point": "saddle 1", "what": "Between the two ends of its descents, Ge2–F7 forms, Ge2–Ge5 breaks and H20 moves from F7 to O8.", "unstable_mode_per_cm": "32i", "that_mode_mostly_changes": ["Ge2–F7", "Ge2–Ge5", "O8–H20"], "free_energy_at_25_C_kJ_per_mol": {"ωB97M-V": 132.8, "PBE0-D3(BJ)": 141.1, "r²SCAN-D4": 126.6, "LC-ωPBE-D3(BJ)": 155.7, "ωB97M-V in C-PCM": 124.0}, "energy_without_thermal_terms_by_ωB97M-V_kJ_per_mol": 67.1, "note": "By ωB97M-V, with the thermal terms, it lies under a neighbouring minimum, and so is no barrier from that side.", "centre": "Ge2", "centre's_charge": 0.96, "centre's_neighbours": [{"atoms": "Ge2–Ge5", "group": "GeH₃, which leaves", "length_ang": 3.537, "bond_order": 0.09, "charge": -0.38}, {"atoms": "Ge2–F1", "group": "F", "length_ang": 1.827, "bond_order": 0.57, "charge": -0.61, "hydrogen_bonds_accepted": 0, "angle_from_the_leaving_atom": 87}, {"atoms": "Ge2–Ge3", "group": "GeH₃", "length_ang": 2.452, "bond_order": 0.93, "charge": 0.29, "angle_from_the_leaving_atom": 76}, {"atoms": "Ge2–Ge4", "group": "GeH₃", "length_ang": 2.452, "bond_order": 0.93, "charge": 0.29, "angle_from_the_leaving_atom": 77}, {"atoms": "Ge2–F6", "group": "F", "length_ang": 1.833, "bond_order": 0.56, "charge": -0.62, "hydrogen_bonds_accepted": 0, "angle_from_the_leaving_atom": 178}, {"atoms": "Ge2–F7", "group": "FH", "length_ang": 2.938, "bond_order": 0.05, "charge": -0.58, "hydrogen_bonds_accepted": 1, "angle_from_the_leaving_atom": 95}], "other_changing_bonds": [{"atoms": "F7–H20", "length_ang": 1.101, "bond_order": 0.45}, {"atoms": "O8–H20", "length_ang": 1.259, "bond_order": 0.38}]}, {"point": "intermediate 2", "what": "an intermediate with the bond broken and a new group on the centre", "molecules": "Ge₃H₆F₃⁻ + GeH₃⁻ + H₃O⁺ + 2 H₂O", "free_energy_at_25_C_kJ_per_mol": {"ωB97M-V": 133.3, "PBE0-D3(BJ)": 142.9, "r²SCAN-D4": 124.1, "LC-ωPBE-D3(BJ)": 155.0, "ωB97M-V in C-PCM": 124.6}, "energy_without_thermal_terms_by_ωB97M-V_kJ_per_mol": 63.3, "centre": "Ge2", "centre's_charge": 1.01, "centre's_neighbours": [{"atoms": "Ge2–Ge5", "group": "GeH₃, which leaves", "length_ang": 4.247, "bond_order": 0, "charge": -0.34}, {"atoms": "Ge2–F1", "group": "F", "length_ang": 1.884, "bond_order": 0.48, "charge": -0.66, "hydrogen_bonds_accepted": 0, "angle_from_the_leaving_atom": 108}, {"atoms": "Ge2–Ge3", "group": "GeH₃", "length_ang": 2.444, "bond_order": 0.93, "charge": 0.27, "angle_from_the_leaving_atom": 68}, {"atoms": "Ge2–Ge4", "group": "GeH₃", "length_ang": 2.441, "bond_order": 0.93, "charge": 0.28, "angle_from_the_leaving_atom": 70}, {"atoms": "Ge2–F6", "group": "F", "length_ang": 1.814, "bond_order": 0.58, "charge": -0.61, "hydrogen_bonds_accepted": 0, "angle_from_the_leaving_atom": 162}, {"atoms": "Ge2–F7", "group": "F", "length_ang": 2.196, "bond_order": 0.24, "charge": -0.62, "hydrogen_bonds_accepted": 2, "angle_from_the_leaving_atom": 80}]}, {"point": "saddle 2", "what": "Between the two ends of its descents, H24 moves from O9 to Ge5.", "unstable_mode_per_cm": "572i", "that_mode_mostly_changes": ["Ge5–H24", "O9–H24"], "free_energy_at_25_C_kJ_per_mol": {"ωB97M-V": 131.1, "PBE0-D3(BJ)": 141.0, "r²SCAN-D4": 121.4, "LC-ωPBE-D3(BJ)": 148.2, "ωB97M-V in C-PCM": 128.1}, "energy_without_thermal_terms_by_ωB97M-V_kJ_per_mol": 73.9, "note": "By ωB97M-V, with the thermal terms, it lies under a neighbouring minimum, and so is no barrier from that side.", "centre": "Ge2", "centre's_charge": 1.01, "centre's_neighbours": [{"atoms": "Ge2–Ge5", "group": "GeH₃, which leaves", "length_ang": 4.098, "bond_order": 0, "charge": -0.23}, {"atoms": "Ge2–F1", "group": "F", "length_ang": 1.891, "bond_order": 0.48, "charge": -0.66, "hydrogen_bonds_accepted": 0, "angle_from_the_leaving_atom": 102}, {"atoms": "Ge2–Ge3", "group": "GeH₃", "length_ang": 2.443, "bond_order": 0.93, "charge": 0.28, "angle_from_the_leaving_atom": 72}, {"atoms": "Ge2–Ge4", "group": "GeH₃", "length_ang": 2.444, "bond_order": 0.93, "charge": 0.26, "angle_from_the_leaving_atom": 69}, {"atoms": "Ge2–F6", "group": "F", "length_ang": 1.815, "bond_order": 0.58, "charge": -0.61, "hydrogen_bonds_accepted": 0, "angle_from_the_leaving_atom": 167}, {"atoms": "Ge2–F7", "group": "F", "length_ang": 2.168, "bond_order": 0.25, "charge": -0.63, "hydrogen_bonds_accepted": 2, "angle_from_the_leaving_atom": 84}], "other_changing_bonds": [{"atoms": "Ge5–H24", "length_ang": 1.963, "bond_order": 0.42}, {"atoms": "O9–H24", "length_ang": 1.152, "bond_order": 0.48}], "other_imaginary_modes_counted_as_real_per_cm": ["19i"]}, {"point": "the products' complex", "molecules": "Ge₃H₆F₃⁻ + GeH₄ + 3 H₂O", "free_energy_at_25_C_kJ_per_mol": {"ωB97M-V": 13.5, "PBE0-D3(BJ)": 38.3, "r²SCAN-D4": 18.7, "LC-ωPBE-D3(BJ)": 25.1, "ωB97M-V in C-PCM": 17.5}, "energy_without_thermal_terms_by_ωB97M-V_kJ_per_mol": -50.9, "centre": "Ge2", "centre's_charge": 1.02, "centre's_neighbours": [{"atoms": "Ge2–Ge5", "group": "GeH₄, which leaves", "length_ang": 4.237, "bond_order": 0, "charge": 0.39}, {"atoms": "Ge2–F1", "group": "F", "length_ang": 1.903, "bond_order": 0.46, "charge": -0.67, "hydrogen_bonds_accepted": 0}, {"atoms": "Ge2–Ge3", "group": "GeH₃", "length_ang": 2.441, "bond_order": 0.93, "charge": 0.27}, {"atoms": "Ge2–Ge4", "group": "GeH₃", "length_ang": 2.445, "bond_order": 0.93, "charge": 0.26}, {"atoms": "Ge2–F6", "group": "F", "length_ang": 1.83, "bond_order": 0.56, "charge": -0.58, "hydrogen_bonds_accepted": 1}, {"atoms": "Ge2–F7", "group": "F", "length_ang": 2.081, "bond_order": 0.31, "charge": -0.63, "hydrogen_bonds_accepted": 2}], "imaginary_modes_counted_as_real_per_cm": ["24i"]}], "barrier": {"at_25_C_kJ_per_mol": {"ωB97M-V": 133.3, "PBE0-D3(BJ)": 142.9, "r²SCAN-D4": 126.6, "LC-ωPBE-D3(BJ)": 155.7, "ωB97M-V in C-PCM": 128.1}, "range_over_the_methods_kJ_per_mol": 29.1, "that_range_as_percent_of_ωB97M-V's_barrier": 22, "by_ωB97M-V_it_runs": "from the separate reactants to intermediate 2", "its_parts_by_ωB97M-V_kJ_per_mol": {"energy_in_a_vacuum": 28.2, "the_continuum": 35.1, "zero_point_energy": 6.5, "thermal_enthalpy": -3.9, "minus_T_times_entropy": 67.4}, "the_same_rise_by_the_structures'_B3LYP-D4_kJ_per_mol": 152.4}, "rates": [{"celsius": 25, "barrier_by_ωB97M-V_kJ_per_mol": 133.3, "log10_of_the_rate_per_second_with_1_mol_per_L_of_etchant": {"ωB97M-V": -10.6, "PBE0-D3(BJ)": -12.2, "r²SCAN-D4": -9.4, "LC-ωPBE-D3(BJ)": -14.5, "ωB97M-V in C-PCM": -9.7}, "log10_of_the_dilute_rate_constant_from_the_separate_reactants_by_ωB97M-V_L_per_mol_s": -10.6}, {"celsius": 80, "barrier_by_ωB97M-V_kJ_per_mol": 145.0, "log10_of_the_rate_per_second_with_1_mol_per_L_of_etchant": {"ωB97M-V": -8.6, "PBE0-D3(BJ)": -10.0, "r²SCAN-D4": -7.6, "LC-ωPBE-D3(BJ)": -11.9, "ωB97M-V in C-PCM": -7.7}}], "another_path": {"mechanism": "direct: no adduct of the new group was found to lie on the path", "points": ["the reactants' complex", {"point": "saddle 3", "what": "Between the two ends of its descents, Ge2–F6 forms, Ge2–F7 forms, Ge2–Ge5 breaks and H20 moves from F7 to Ge5.", "unstable_mode_per_cm": "62i", "that_mode_mostly_changes": ["Ge2–Ge5", "Ge5–H20"], "free_energy_at_25_C_kJ_per_mol": {"ωB97M-V": 144.7, "PBE0-D3(BJ)": 151.8, "r²SCAN-D4": 138.2, "LC-ωPBE-D3(BJ)": 165.0, "ωB97M-V in C-PCM": 150.1}, "energy_without_thermal_terms_by_ωB97M-V_kJ_per_mol": 81.0, "centre": "Ge2", "centre's_charge": 0.85, "centre's_neighbours": [{"atoms": "Ge2–Ge5", "group": "GeH₃, which leaves", "length_ang": 3.029, "bond_order": 0.35, "charge": -0.21}, {"atoms": "Ge2–F1", "group": "F", "length_ang": 1.817, "bond_order": 0.58, "charge": -0.59, "hydrogen_bonds_accepted": 0, "angle_from_the_leaving_atom": 76}, {"atoms": "Ge2–Ge3", "group": "GeH₃", "length_ang": 2.451, "bond_order": 0.93, "charge": 0.3, "angle_from_the_leaving_atom": 89}, {"atoms": "Ge2–Ge4", "group": "GeH₃", "length_ang": 2.457, "bond_order": 0.93, "charge": 0.29, "angle_from_the_leaving_atom": 93}, {"atoms": "Ge2–F6", "group": "F", "length_ang": 1.923, "bond_order": 0.43, "charge": -0.63, "hydrogen_bonds_accepted": 1, "angle_from_the_leaving_atom": 165}], "other_changing_bonds": [{"atoms": "Ge5–H20", "length_ang": 2.183, "bond_order": 0.19}, {"atoms": "F7–H20", "length_ang": 0.989, "bond_order": 0.61}]}, "the products' complex"], "barrier_at_25_C_kJ_per_mol": {"ωB97M-V": 144.7, "PBE0-D3(BJ)": 151.8, "r²SCAN-D4": 138.2, "LC-ωPBE-D3(BJ)": 165.0, "ωB97M-V in C-PCM": 150.1}}, "other_minima": [{"point": "intermediate 3", "what": "an adduct", "molecules": "Ge₄H₁₁OF + HF₂⁻ + 2 H₂O", "free_energy_at_25_C_kJ_per_mol": {"ωB97M-V": 39.3, "PBE0-D3(BJ)": 44.1, "r²SCAN-D4": 40.3, "LC-ωPBE-D3(BJ)": 41.3, "ωB97M-V in C-PCM": 41.6}, "energy_without_thermal_terms_by_ωB97M-V_kJ_per_mol": -24.9, "centre": "Ge2", "centre's_charge": 0.44, "centre's_neighbours": [{"atoms": "Ge2–Ge5", "group": "GeH₃, which leaves", "length_ang": 2.444, "bond_order": 0.97, "charge": 0.29}, {"atoms": "Ge2–F1", "group": "F", "length_ang": 1.964, "bond_order": 0.41, "charge": -0.6, "hydrogen_bonds_accepted": 2, "angle_from_the_leaving_atom": 94}, {"atoms": "Ge2–Ge3", "group": "GeH₃", "length_ang": 2.441, "bond_order": 0.97, "charge": 0.29, "angle_from_the_leaving_atom": 120}, {"atoms": "Ge2–Ge4", "group": "GeH₃", "length_ang": 2.44, "bond_order": 0.97, "charge": 0.3, "angle_from_the_leaving_atom": 118}, {"atoms": "Ge2–O8", "group": "OH₂", "length_ang": 2.436, "bond_order": 0.2, "charge": -0.76, "hydrogen_bonds_accepted": 0, "angle_from_the_leaving_atom": 86}]}], "net_reaction": {"about": "That bond's reaction with the neutral reagent, between separate molecules in the continuum with no explicit water, each at 1 mol/L but for water, which is pure. Against eight measured equilibria, ωB97M-V's net reactions are 28 kJ/mol (109%) too favourable for the four in which HF replaces a borate's OH, and 6 (47%) off on average for the rest. Against the NBS tables (Wagman et al., J. Phys. Chem. Ref. Data 11, Suppl. 2, 1982), ωB97M-V in SMD hydrates a lone HF 14 kJ/mol (43%) too weakly, and a water 4 kJ/mol (16%) too strongly, which by itself makes the side with HF too high.", "smiles": "F + [F][Ge]([GeH3])([GeH3])[GeH3] >> [F][Ge]([F])([GeH3])[GeH3] + [GeH4]", "free_energy_at_25_C_kJ_per_mol": {"ωB97M-V": -41.6, "PBE0-D3(BJ)": -26.5, "r²SCAN-D4": -41.5, "LC-ωPBE-D3(BJ)": -34.6, "CCSD(T)": -30.4, "ωB97M-V in C-PCM": -37.1}, "energy_without_thermal_terms_by_ωB97M-V_kJ_per_mol": -31.0}, "other_saddles_or_held_points": {"about": "These are the structures' own B3LYP-D4 energies, with no thermal terms, above the reactants' complex. None is on the paths above.", "list": [{"between": ["intermediate 3", "intermediate 1"], "is_a_saddle": true, "energy_kJ_per_mol": 24.7, "changing_bonds_ang": ["Ge–F 3.25", "Ge–O 3.58"]}, {"between": ["the products' complex", "an intermediate with the bond broken and a new group on the centre"], "is_a_saddle": false, "energy_kJ_per_mol": 122.9, "changing_bonds_ang": ["Ge–O 3.46"]}, {"between": ["the reactants' complex", "an intermediate with the bond broken and a new group on the centre"], "is_a_saddle": true, "energy_kJ_per_mol": 133.7, "changing_bonds_ang": ["Ge–Ge 3.52", "Ge–F 1.84", "Ge–O 2.47"]}]}, "starts_in_the_search": 8713, "series": ["Ge–GeH₃, with F or GeH₃ on the centre, in which what changes is the number of GeH₃ groups on the centre", "MF with three M′H₃ groups, one of which leaves, in which what changes is the elements M and M′", "Ge(GeH₃)₂F–GeH₃ with each etchant"], "structures_ang": {"the separate cluster": ["F 1.249 -1.883 0.340", "Ge 0.244 -0.369 0.066", "Ge -1.740 -1.193 -1.103", "Ge 1.712 1.050 -1.282", "Ge -0.183 0.462 2.327", "H -2.492 -2.213 -0.225", "H -1.338 -1.865 -2.431", "H -2.669 0.000 -1.400", "H 3.012 1.353 -0.511", "H 2.061 0.346 -2.608", "H 0.983 2.373 -1.587", "H 1.146 0.768 3.044", "H -1.016 1.755 2.228", "H -0.970 -0.585 3.141"], "the reactants' complex": ["F 0.208 -2.431 -0.937", "Ge -0.515 -0.677 -0.889", "Ge -1.491 -0.754 1.348", "Ge -2.101 -0.843 -2.742", "Ge 1.538 0.548 -1.397", "F 1.405 2.151 2.385", "F -0.056 3.103 0.911", "O 2.420 -2.388 0.743", "O -1.589 1.726 -0.739", "O 1.885 -0.458 2.691", "H -1.165 0.509 2.162", "H -0.969 -1.993 2.102", "H -3.024 -0.869 1.215", "H -1.916 0.346 -3.707", "H -1.875 -2.155 -3.521", "H -3.549 -0.823 -2.213", "H 2.448 -0.370 -2.240", "H 2.302 0.975 -0.134", "H 1.199 1.803 -2.227", "H 0.678 2.611 1.648", "H 1.137 -0.787 3.211", "H 2.196 -1.668 1.374", "H -1.012 2.249 -0.126", "H -1.482 2.151 -1.603", "H 1.646 -2.452 0.150", "H 1.681 0.495 2.534"], "held point 1": ["F -0.327 3.169 2.201", "Ge -0.293 1.873 0.889", "Ge 1.294 2.812 -0.720", "Ge -2.626 1.857 0.141", "Ge 0.475 -0.073 2.162", "F 0.234 -0.193 -1.716", "F -1.058 -3.684 -0.389", "O -1.687 -1.444 -0.868", "O 2.446 -1.136 -0.833", "O 1.707 -3.681 0.011", "H 2.564 1.948 -0.817", "H 0.656 2.943 -2.115", "H 1.696 4.222 -0.230", "H -3.212 3.268 0.364", "H -3.465 0.840 0.938", "H -2.706 1.517 -1.359", "H 2.016 -0.121 2.177", "H -0.032 0.073 3.612", "H -0.066 -1.382 1.568", "H -1.349 -2.691 -0.618", "H -0.878 -0.900 -1.241", "H -2.381 -1.408 -1.543", "H 2.688 -0.605 -0.059", "H 1.588 -0.733 -1.165", "H 0.738 -3.696 -0.116", "H 1.978 -2.776 -0.271"], "intermediate 1": ["F -1.331 1.437 -3.356", "Ge -0.881 0.525 -1.745", "Ge 0.428 -1.275 -2.737", "Ge -3.144 0.032 -0.988", "Ge 0.301 2.369 -0.666", "F -0.366 -0.632 0.201", "F 2.684 -3.328 0.972", "O 1.750 0.293 3.284", "O 2.084 -0.997 0.880", "O -0.850 0.556 2.470", "H 0.451 -1.164 -4.278", "H 1.884 -1.234 -2.229", "H -0.173 -2.645 -2.360", "H -3.352 -1.492 -0.864", "H -4.201 0.585 -1.972", "H -3.398 0.665 0.396", "H -0.518 2.918 0.522", "H 0.525 3.528 -1.664", "H 1.673 1.915 -0.132", "H 2.418 -2.338 0.942", "H 1.764 -0.285 4.062", "H 0.788 0.434 3.086", "H 2.086 -0.583 1.779", "H 1.141 -0.877 0.562", "H -0.722 0.112 1.587", "H -1.041 1.481 2.250"], "saddle 1": ["F -3.068 -1.811 -1.066", "Ge -2.036 -0.663 -0.088", "Ge -0.214 -2.124 0.661", "Ge -2.482 1.470 -1.212", "Ge 0.228 -0.674 -2.806", "F -3.164 -0.618 1.355", "F -0.455 1.177 1.569", "O 1.085 1.359 -0.211", "O 1.487 0.238 3.258", "O 3.224 0.444 1.122", "H -0.608 -2.654 2.057", "H 1.126 -1.394 0.725", "H -0.153 -3.291 -0.339", "H -2.814 1.144 -2.677", "H -1.297 2.435 -1.122", "H -3.721 2.081 -0.522", "H 1.488 -1.595 -3.148", "H 0.304 0.205 -4.137", "H -0.861 -1.695 -3.363", "H 0.248 1.278 0.727", "H 3.891 1.130 1.278", "H 0.795 0.726 -0.929", "H 1.628 0.875 3.975", "H 0.711 0.580 2.762", "H 2.718 0.372 1.969", "H 1.941 1.005 0.164"], "intermediate 2": ["F -3.370 -1.691 -0.133", "Ge -1.998 -0.493 0.347", "Ge -0.258 -2.198 0.551", "Ge -2.611 1.295 -1.199", "Ge 0.771 -0.331 -2.869", "F -2.789 -0.217 1.956", "F -0.559 0.965 1.140", "O 1.397 1.459 -0.312", "O 1.104 0.136 3.060", "O 3.148 0.419 1.285", "H 1.134 -1.620 0.269", "H -0.567 -3.339 -0.434", "H -0.312 -2.746 1.991", "H -3.454 0.722 -2.353", "H -1.357 1.985 -1.755", "H -3.454 2.317 -0.409", "H 1.563 -1.618 -3.375", "H 0.395 0.220 -4.316", "H -0.615 -1.076 -2.610", "H 0.555 1.287 0.256", "H 3.816 1.050 1.596", "H 1.283 0.879 -1.191", "H 1.085 0.763 3.799", "H 0.417 0.458 2.428", "H 2.512 0.308 2.040", "H 2.165 1.065 0.237"], "saddle 2": ["F 0.738 3.427 -0.609", "Ge -0.122 1.749 -0.753", "Ge -1.125 1.754 1.475", "Ge 1.706 0.700 -1.991", "Ge 2.158 -0.619 1.696", "F -1.311 2.455 -1.929", "F -1.262 -0.066 -1.077", "O -1.875 -2.517 2.214", "O -0.223 -1.968 0.212", "O -1.429 -0.696 -3.675", "H -1.044 0.367 2.127", "H -0.422 2.794 2.367", "H -2.606 2.150 1.303", "H 3.052 1.128 -1.379", "H 1.591 -0.831 -1.995", "H 1.621 1.225 -3.440", "H 2.268 -0.816 3.265", "H 3.682 -0.846 1.332", "H 2.159 0.964 1.676", "H -0.654 -1.217 -0.322", "H -2.056 -1.667 2.648", "H -2.745 -2.839 1.929", "H -0.868 -2.200 0.947", "H 0.686 -1.497 0.740", "H -0.560 -0.475 -4.042", "H -1.359 -0.459 -2.720"], "the products' complex": ["F 0.848 2.807 -0.215", "Ge -0.240 1.246 -0.241", "Ge -1.235 1.565 1.964", "Ge 1.506 -0.144 -1.239", "Ge 2.299 -0.298 2.779", "F -1.257 2.047 -1.534", "F -1.589 -0.325 -0.457", "O -1.555 -1.674 -2.742", "O -1.146 -2.440 1.140", "O -1.415 0.812 -4.045", "H -1.015 0.301 2.812", "H -0.610 2.778 2.678", "H -2.748 1.796 1.781", "H 2.859 0.189 -0.583", "H 1.201 -1.641 -1.064", "H 1.581 0.193 -2.742", "H 1.778 -0.467 4.217", "H 3.824 -0.511 2.757", "H 1.968 1.114 2.272", "H -1.300 -1.654 0.566", "H -1.566 -1.213 -1.867", "H -0.701 -2.131 -2.764", "H -0.315 -2.241 1.597", "H 1.631 -1.339 1.865", "H -1.352 1.340 -3.227", "H -1.451 -0.110 -3.708"], "saddle 3": ["F -2.871 0.803 0.580", "Ge -1.275 0.502 -0.236", "Ge -1.519 -1.275 -1.907", "Ge 0.467 1.790 0.924", "Ge -1.404 -1.585 1.956", "F -1.678 1.906 -1.485", "F 1.371 -1.612 0.465", "O 0.697 2.161 -2.776", "O 2.763 -0.671 2.816", "O 1.939 -0.283 -2.151", "H -2.964 -1.790 -1.762", "H -0.531 -2.415 -1.629", "H -1.311 -0.699 -3.321", "H 1.848 1.385 0.392", "H 0.378 1.511 2.434", "H 0.213 3.284 0.645", "H -0.727 -2.793 2.716", "H -1.797 -0.679 3.178", "H -2.792 -2.235 1.606", "H 0.446 -1.510 0.799", "H 1.170 2.887 -2.344", "H -0.195 2.165 -2.364", "H 2.279 0.144 3.023", "H 2.343 -0.989 1.997", "H 1.676 -0.575 -1.263", "H 1.475 0.572 -2.293"], "intermediate 3": ["F 0.810 -1.058 1.648", "Ge -0.355 -0.459 0.185", "Ge -1.555 1.190 1.526", "Ge -1.368 -2.640 -0.230", "Ge 1.500 0.250 -1.239", "F -1.507 2.726 -2.152", "F 0.255 3.962 -1.311", "O -1.797 0.234 -1.652", "O 2.288 1.062 2.516", "O 2.397 -3.103 0.799", "H -1.381 0.866 3.023", "H -3.056 1.160 1.175", "H -1.009 2.605 1.255", "H -0.770 -3.267 -1.505", "H -1.105 -3.581 0.962", "H -2.890 -2.485 -0.423", "H 2.496 -0.920 -1.387", "H 1.012 0.668 -2.638", "H 2.242 1.436 -0.589", "H -0.542 3.393 -1.689", "H -1.690 1.214 -1.845", "H -2.727 0.121 -1.402", "H 2.479 1.522 1.685", "H 1.771 0.277 2.236", "H 1.837 -2.371 1.136", "H 2.665 -2.801 -0.082"]}, "run_times": ["search by a learned potential (OrbMol-v2) plus a model of solvation (26 atoms): 640 s on 32 vCPUs (AMD EPYC).", "convergence of saddles, with the descents to their ends, by B3LYP-D4 in C-PCM water, in PySCF, 11 runs (26 atoms): 543 to 6,613 s each on 16 vCPUs (AMD EPYC, Intel Xeon).", "relaxation of the lowest candidates by B3LYP-D4 in C-PCM water, in PySCF, 6 runs (26 atoms): 45 to 726 s each on 16 vCPUs (AMD EPYC).", "vibrations by B3LYP-D4 in C-PCM water, in PySCF, 9 runs (26 atoms): 684 to 1,074 s each on 32 vCPUs (AMD EPYC, Intel Xeon).", "search by a learned potential (OrbMol-v2) plus a model of solvation, 3 runs (11 to 14 atoms): 25 to 333 s each on 16 vCPUs (AMD EPYC).", "relaxation of the lowest candidates by B3LYP-D4 in C-PCM water, in PySCF (14 atoms): 65 s on 8 vCPUs (AMD EPYC).", "vibrations by B3LYP-D4 in C-PCM water, in PySCF, 2 runs (11 to 14 atoms): 109 to 234 s each on 16 vCPUs (AMD EPYC, Intel Xeon).", "relaxation of the lowest candidates by B3LYP-D4 in C-PCM water, in PySCF, 4 runs (2 to 12 atoms): 12 to 253 s each on 4 vCPUs (AMD EPYC).", "vibrations by B3LYP-D4 in C-PCM water, in PySCF, 3 runs (2 to 12 atoms): 7 to 189 s each on 4 vCPUs (AMD EPYC).", "search by a learned potential (OrbMol-v2) plus a model of solvation, 2 runs (2 to 5 atoms): 11 to 15 s each on 4 vCPUs (AMD EPYC).", "def2-TZVPD single points in PySCF, in four functionals in SMD water, and in ωB97M-V also in C-PCM and a vacuum, 9 runs (26 atoms): 574 to 1,325 s each on 8 vCPUs (AMD EPYC, Intel Xeon).", "def2-TZVPD single points in PySCF, in four functionals in SMD water, and in ωB97M-V also in C-PCM and a vacuum, 5 runs (2 to 14 atoms): 11 to 223 s each on 4 vCPUs (AMD EPYC, Intel Xeon)."]}